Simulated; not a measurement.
{"series": "Reduction of Sn(IV) with 3 × chloride, at a net charge of q, to Sn(II), with no proton", "what_changes": "the net charge q, by protons", "about": "These values are gathered from the members' own records, and the series may have further members that aren't given here. A pair of members is compared in the methods that have both. The methods disagree on it if two put it in opposite orders, each by more than any stated margin, and it's otherwise too close to tell if one is within that margin. Signs are counted likewise. A percentage is null where the mean size is within the margin. Agreement between methods doesn't show that they're right.", "quantities": [{"quantity": "standard potential against the hydrogen electrode, in V, with 12 outer waters", "methods_and_checks": ["Single points in def2-TZVPD and SMD water, with any CCSD(T) in a local approximation (DLPNO) and near its basis limit, on B3LYP-D4's structures and vibrations of the lowest forms that a learned potential proposed, at 25 °C. Any CCSD(T) has ωB97M-V's outer waters. All methods share their arrangements, which scatter by about 6 kJ/mol a solute, so small differences between members may be chance. Against 76 potentials that were measured, or follow from measured constants, ωB97M-V's values with 12 outer waters were 0.20 V off on average (34% of their mean size), with a mean error of +0.12. The other methods' average misses were: PBE0-D3(BJ) 0.19, r²SCAN-D4 0.31, CCSD(T) 0.08 (on 12). Between like-charged cases that differ only in the ion or the ligand, the 104 changes were off by 35% of their measured mean size, and 96% of the 83 of 0.2 V or more had the right sign. Within one oxidation state, the 46 changes were off by 14% of their measured mean size, and 100% of the 35 of 0.2 V or more had the right sign. The check of ωB97M-V, whose marks were 0.3 V, 50% and 85%, was passed."], "members": [{"member": "q = +1", "note": "[SnCl₃(H₂O)₃]⁺ + 2 e⁻ ⇌ [SnCl₃]⁻ + 3 H₂O.", "ωB97M-V": 0.04, "PBE0-D3(BJ)": 0.24, "r²SCAN-D4": 0.05, "CCSD(T)": 0.03}, {"member": "q = 0", "note": "[SnCl₃(OH)(H₂O)₂] + 2 e⁻ ⇌ [SnCl₃(OH)]²⁻ + 2 H₂O. Its record lists a doubt.", "ωB97M-V": -0.1, "PBE0-D3(BJ)": 0.04, "r²SCAN-D4": -0.1, "CCSD(T)": -0.16}], "agreement": {"margin": 0.05, "all methods": {"on_each_member's_sign": {"agree": 0, "disagree": 0, "too_close_to_tell": 2}, "on_each_pair's_order": {"agree": 1, "disagree": 0}}, "PBE0-D3(BJ) against ωB97M-V": {"on_each_member's_sign": {"agree": 0, "disagree": 0, "too_close_to_tell": 2}, "on_each_pair's_order": {"agree": 1, "disagree": 0}, "mean_difference": 0.17, "mean_absolute_difference_as_percent_of_the_mean_size": 242.9, "mean_absolute_difference_in_changes_between_members_as_percent_of_their_mean_size": 42.9}, "r²SCAN-D4 against ωB97M-V": {"on_each_member's_sign": {"agree": 1, "disagree": 0, "too_close_to_tell": 1}, "on_each_pair's_order": {"agree": 1, "disagree": 0}, "mean_difference": 0.005, "mean_absolute_difference_as_percent_of_the_mean_size": 7.1, "mean_absolute_difference_in_changes_between_members_as_percent_of_their_mean_size": 7.1}, "CCSD(T) against ωB97M-V": {"on_each_member's_sign": {"agree": 1, "disagree": 0, "too_close_to_tell": 1}, "on_each_pair's_order": {"agree": 1, "disagree": 0}, "mean_difference": -0.035, "mean_absolute_difference_as_percent_of_the_mean_size": 50.0, "mean_absolute_difference_in_changes_between_members_as_percent_of_their_mean_size": 35.7}}}, {"quantity": "standard potential against the hydrogen electrode, in V, with no outer waters", "methods_and_checks": ["Single points in def2-TZVPD and SMD water, with any CCSD(T) in a local approximation (DLPNO) and near its basis limit, on B3LYP-D4's structures and vibrations of the lowest forms that a learned potential proposed, at 25 °C. Each species' form was chosen by ωB97M-V, allowing for outer waters, and so needn't be its lowest without them, or in another method. Against 76 potentials that were measured, or follow from measured constants, ωB97M-V's values with no outer waters were 0.47 V off on average (83% of their mean size), with a mean error of +0.43. The other methods' average misses were: PBE0-D3(BJ) 0.36, r²SCAN-D4 0.27, LC-ωPBE-D3(BJ) 0.44, CCSD(T) 0.29 (on 12). Between like-charged cases that differ only in the ion or the ligand, the 104 changes were off by 29% of their measured mean size, and 99% of the 83 of 0.2 V or more had the right sign. Within one oxidation state, the 46 changes were off by 18% of their measured mean size, and 100% of the 35 of 0.2 V or more had the right sign. The check of ωB97M-V, whose marks were 0.3 V, 50% and 85%, was missed."], "members": [{"member": "q = +1", "note": "[SnCl₃(H₂O)₃]⁺ + 2 e⁻ ⇌ [SnCl₃]⁻ + 3 H₂O.", "ωB97M-V": 0.72, "PBE0-D3(BJ)": 0.65, "r²SCAN-D4": 0.56, "LC-ωPBE-D3(BJ)": 0.47, "CCSD(T)": 0.61}, {"member": "q = 0", "note": "[SnCl₃(OH)(H₂O)₂] + 2 e⁻ ⇌ [SnCl₃(OH)]²⁻ + 2 H₂O. Its record lists a doubt.", "ωB97M-V": 0.1, "PBE0-D3(BJ)": 0.0, "r²SCAN-D4": -0.08, "LC-ωPBE-D3(BJ)": -0.18, "CCSD(T)": -0.06}], "agreement": {"margin": 0.05, "all methods": {"on_each_member's_sign": {"agree": 1, "disagree": 1}, "on_each_pair's_order": {"agree": 1, "disagree": 0}}, "PBE0-D3(BJ) against ωB97M-V": {"on_each_member's_sign": {"agree": 1, "disagree": 0, "too_close_to_tell": 1}, "on_each_pair's_order": {"agree": 1, "disagree": 0}, "mean_difference": -0.085, "mean_absolute_difference_as_percent_of_the_mean_size": 20.7, "mean_absolute_difference_in_changes_between_members_as_percent_of_their_mean_size": 4.8}, "r²SCAN-D4 against ωB97M-V": {"on_each_member's_sign": {"agree": 1, "disagree": 1}, "on_each_pair's_order": {"agree": 1, "disagree": 0}, "mean_difference": -0.17, "mean_absolute_difference_as_percent_of_the_mean_size": 41.5, "mean_absolute_difference_in_changes_between_members_as_percent_of_their_mean_size": 3.2}, "LC-ωPBE-D3(BJ) against ωB97M-V": {"on_each_member's_sign": {"agree": 1, "disagree": 1}, "on_each_pair's_order": {"agree": 1, "disagree": 0}, "mean_difference": -0.265, "mean_absolute_difference_as_percent_of_the_mean_size": 64.6, "mean_absolute_difference_in_changes_between_members_as_percent_of_their_mean_size": 4.8}, "CCSD(T) against ωB97M-V": {"on_each_member's_sign": {"agree": 1, "disagree": 1}, "on_each_pair's_order": {"agree": 1, "disagree": 0}, "mean_difference": -0.135, "mean_absolute_difference_as_percent_of_the_mean_size": 32.9, "mean_absolute_difference_in_changes_between_members_as_percent_of_their_mean_size": 8.1}}}]}